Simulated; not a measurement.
{"formula": "Cm2SiBr2", "space_group": "P-3m1", "property": "one free layer's structure and bands, and the energy to peel it off the crystal", "method": {"name": "r²SCAN+rVV10", "program": "dft", "known_error": "Layers with moments or a Hubbard U are all but untested against measurement, and in our tests of r²SCAN+rVV10 on others its exfoliation energies lay within the wide scatter of measurements for three crystals and 35% under the one measurement for a fourth, and of gapless layers only graphene has been compared, whose work function it put 0.3 eV too low."}, "notes": ["The layer's values leave out spin–orbit coupling.", "The free layer keeps the order of spins that it has within the crystal, and no other was tried.", "Without a Hubbard U, r²SCAN can turn an insulating oxide or halide with moments into a metal, so the real layer may have a gap.", "The shortest contact between the crystal's layers is Br–Br.", "The layer was relaxed with about 14 Å of vacuum between its images, keeping its symmetry, and wasn't tested for distortions or unstable vibrations. Its cell is converged to about 0.3% by its stress, with any steps made between relaxations in fixed cells.", "The space group and the ground state are the bulk crystal's, as are the sizes of the errors in the later notes, though their warnings about the method hold for the layer too.", "The remaining notes are on the crystal's structure and ground state.", "Nearly all the compounds of Cm from which the hull is built are copies of like elements' compounds, so a missing competing phase is likelier than usual.", "Without a U, r²SCAN+rVV10 can turn an insulating oxide or halide with moments into a metal."], "caution": "Some of these results are doubtful; see the notes after them.", "structure": {"free_layer": {"layer_group_in_its_standard_setting": "p-3m1", "cell": {"a": 4.177, "b": 4.177, "gamma": 120.0}, "columns": ["element", "x", "y", "height_Å", "moment_within_its_sphere_μB"], "atoms": [["Cm", 0.3333, 0.6667, -1.631, 6.78], ["Cm", 0.6667, 0.3333, 1.631, 6.78], ["Si", 0.0, 0.0, 0.0, -0.15], ["Br", 0.6667, 0.3333, -3.421, -0.02], ["Br", 0.3333, 0.6667, 3.421, -0.02]], "relaxed_in": "r²SCAN+rVV10"}, "bulk_crystal": {"cell": {"a": 4.177, "c": 9.891}, "sites": [["Cm", "2d", "1/3", "2/3", 0.1649], ["Si", "1a", 0, 0, 0], ["Br", "2d", "1/3", "2/3", 0.655]], "relaxed_in": "r²SCAN+rVV10", "starting_structure": "a guess, made by putting other elements into another crystal's structure, with its cell estimated from like compounds, by learned potentials and a fit to DFT's volumes"}}, "values": {"exfoliation_energy_meV_per_Å2": 13.4, "exfoliation_energy_meV_per_atom": 40, "layer_band_gap_eV": 0.0, "layer_states_at_fermi_level_per_eV_per_atom": 0.12, "layer_band_overlap_eV": 0.29, "layer_gap_of_one_spin_eV": 0.99, "layer_work_function_eV": 4.67, "layer_magnetic_order": "ferromagnetic", "layer_net_moment_μB_per_formula_unit": 14.0, "layer_thickness_between_outermost_nuclei_Å": 6.84, "layer_strain_when_freed_percent": 0.0, "layer_spacing_in_the_crystal_Å": 9.89, "shortest_contact_between_layers_Å": 3.9}, "ground_state": {"method": "r²SCAN+rVV10", "program": "dft", "energy_above_hull_meV_per_atom": 8, "magnetic_order": "ferromagnetic", "kind_of_order_is_decided_in_this_method": false}, "notes_on_the_results": {"notes": ["The layer's bands overlap only slightly, and the method makes gaps too narrow, so the real layer may have one.", "The layer is a half-metal, whose Fermi level lies in the gap of one spin.", "The remaining notes are on the crystal's structure and ground state.", "The magnetic order is undecided, since the lowest states are too close to rank with confidence.", "The gap depends on the order: in r²SCAN+rVV10 and on the same k-points, another state, with opposed spins and no net moment, has a gap of 0.23 eV.", "r²SCAN+rVV10 can choose the wrong magnetic order in a metal."]}, "run_times": {"this_property": ["r²SCAN+rVV10 single point, 4 runs (5 atoms, 1,183 k-points, spin-polarised): 34 s to 2.2 min each on 16 vCPUs (Intel Xeon), summing to 4.9 min.", "r²SCAN+rVV10 single point, 2 runs (5 atoms, 169 k-points, spin-polarised, cell with vacuum): 46 to 52 s each on 4 vCPUs (Intel Xeon).", "r²SCAN+rVV10 relaxation in a fixed cell, 2 runs (5 atoms, 169 k-points, spin-polarised, cell with vacuum, 3 steps): 30 to 49 s each on 16 vCPUs (Intel Xeon).", "r²SCAN+rVV10 single point with band energies, 3 runs (5 atoms, 169 k-points, spin-polarised, cell with vacuum): from 16 s (bands at 29 k-points) to 47 s (bands at 231 k-points) on 16 vCPUs, summing to 80 s.", "r²SCAN+rVV10 single point with band energies (5 atoms, 169 k-points, bands at 3 k-points, spin-polarised, cell with vacuum): 64 s on 4 vCPUs (Intel Xeon).", "Together these used 2.2 vCPU-hours."]}}